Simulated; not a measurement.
{"formula": "Na4BaPd3F12", "space_group": "Im-3", "property": "relaxed structure and formation energy", "method": {"name": "r²SCAN", "program": "dft", "known_error": "On oxides and halides in our tests, it missed measured formation enthalpies by 0.07 eV per atom and volumes by 1% on average. Its competing phases and elements may have used any of our builds. Put on one zero, their energies agreed within 0.13 meV per atom in nine of ten, but about one magnetic run in fifty ended in another state."}, "notes": ["A learned potential took the relaxation's first steps, and DFT finished it. No distortion of lower symmetry was looked for, except any that an order of spins or orbitals brings, so the crystal may be unstable against one.", "The hull is built from a list of measured and predicted phases of these elements, in the same method. Most of those were relaxed by a learned potential and then loosely by DFT, which in a few left the potential's cell as it was.", "In our tests the cohesive energies of 22 transition metals missed by 0.4 eV per atom on average, and a compound carries its elements' errors in proportion.", "The formation energy is relative to bcc Na, bcc Ba, fcc Pd (ferromagnetic in r²SCAN, unlike the real metal; the moments lower that metal by about 10 meV per Pd atom) and F₂ molecules.", "Our list of phases has no other structure of this formula, so none was compared.", "In our tests on compounds of Rh, Ir, Pd, Pt or Au with oxygen or a halogen, the gap in r²SCAN was typically 30 to 50% narrower than HSE06's, which may itself be too wide."], "structure": {"cell": {"a": 8.165}, "sites": [["Na", "8c", 0.25, 0.25, 0.25], ["Ba", "2a", 0, 0, 0], ["Pd", "6b", 0, 0.5, 0.5], ["F", "24g", 0, 0.1582, 0.3137]], "relaxed_in": "r²SCAN", "before_relaxation": {"source": "a calculated one from the Alexandria database", "space_group": "Im-3", "cell": {"a": 8.338}, "sites": [["Na", "8c", 0.25, 0.25, 0.25], ["Ba", "2a", 0, 0, 0], ["Pd", "6b", 0, 0.5, 0.5], ["F", "24g", 0, 0.1564, 0.3141]]}}, "values": {"formation_energy_eV_per_atom": -2.47, "energy_above_hull_meV_per_atom": 12, "cohesive_energy_eV_per_atom": 3.93, "band_gap_eV": 1.92, "gap_is_direct": true, "least_direct_gap_eV": 1.92, "density_g_per_cm3": 4.74, "volume_Å3_per_atom": 13.61, "magnetic_order": "none", "dimensions_of_bonding": 3, "is_polar": false, "nearest_neighbours_Å": {"Pd–F": 2.0, "Na–F": 2.24, "Ba–F": 2.87}, "neighbours": {"Na": "6 F at 2.24 Å [NaF₆ octahedron]", "Ba": "12 F at 2.87 Å [BaF₁₂ icosahedron]", "Pd": "4 F at 2.00 Å [PdF₄ square, angles 81 to 99°]", "F": "1 Pd at 2.00 Å, 2 Na at 2.24 Å and 1 Ba at 2.87 Å"}, "shortest_distances_of_other_pairs_Å": {"Na–Ba": 3.54, "Na–Pd": 3.54}, "lowest_mixture_of_other_formulas": [{"formula": "Na2PdF4", "space_group": "P2_1/c", "share_of_atoms": 0.7, "formation_energy_eV_per_atom": -2.337, "structure_is_from": "the Materials Project"}, {"formula": "BaPdF4", "space_group": "I4/mcm", "share_of_atoms": 0.3, "formation_energy_eV_per_atom": -2.82, "structure_is_from": "the Materials Project"}], "energy_above_that_mixture_meV_per_atom": 12}, "notes_on_the_results": {"notes": ["Through its 6 F, Na shares faces with 2 Ba, and corners with 6 Na (Na–F–Na 132°) and 6 Pd. Through its 12 F, Ba shares faces with 8 Na, and edges with 6 Pd. Through its 4 F, Pd shares edges with 2 Ba, and corners with 8 Na.", "The relaxed crystal is itself among the listed phases, one from Alexandria.", "No moments survive from a start with parallel spins.", "The band gap is direct, at Γ. The conduction bands are as low at N, to within 0.01 eV."]}, "run_times": {"relaxation_and_ground_state": ["The learned potential PET-MAD, first guess at the structure, which DFT may not use (20 atoms): 11 s on 4 vCPUs (AMD EPYC).", "r²SCAN single point, 2 runs (20 atoms): 15 s (6×6×6 k-mesh) and 18 s (32 k-points, spin-polarised) on 4 vCPUs (Intel Xeon).", "r²SCAN relaxation (20 atoms, 32 k-points, 5 steps): 15 s on 4 vCPUs (Intel Xeon).", "r²SCAN single point with band energies, 2 runs (20 atoms, 32 k-points): 6 s (bands at 9 k-points) and 14 s (bands at 21 k-points) on 4 vCPUs.", "Together these used 5.3 vCPU-minutes."]}}